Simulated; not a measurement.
{"layers_of": "Cp", "formula": "C5H5", "series": "Only the coverage changes.", "abbreviations": {"Cp": "cyclopentadienyl, C5H5"}, "face": "β-Mo₂N(001)", "about": "Part of a network of reactions for the thermal atomic layer deposition of Mo2N on itself. The slab was cut from the crystal at rev-vdW-DF2's lattice (a = 4.244, c = 7.987 Å), and is 10.3 Å thick, with its lowest 67% of atoms held and Mo and N outermost. In rev-vdW-DF2 it had the lowest surface energy of 12 endings with the film's own formula, of 8 low-index faces that aren't polar, each in its smallest cell. In rev-vdW-DF2's tests of this slab with Cl, CO and an adatom, a finer k-mesh than the energies' moved an energy of adsorption by up to 0.03 eV (1.3%), a wider cell (where the site was the same) by 0.01 eV (0.4%), and more held layers by 0.01 eV (0.6%), where the percentages are of those energies' mean size. In rev-vdW-DF2 3.5% of the bulk crystal's phonon modes are imaginary, down to 125i cm⁻¹, so it may distort, though this slab didn't. By that functional's static energies this ending would take up more N wherever the film is stable, so a lone fragment here binds to a face that would probably be partly covered. Vibrations are taken on a rigid slab, so by the reduced mass the stretch of a bond to one of its N, other than H's, can be a quarter or more too low. The film is taken to be this form of the crystal, though it may grow in another, or be amorphous.", "method": "Plane-wave PAW DFT in our DFT code. rev-vdW-DF2 made the structures and vibrations, from starts that learned potentials proposed, and r²SCAN+rVV10, optB88-vdW and RPBE are single points on those structures. optB88-vdW is close kin to rev-vdW-DF2, so their agreement shows little. RPBE has no dispersion, so it binds large fragments too weakly, to the slab and to each other. A star marks what is adsorbed. Energies are electronic, with no zero-point energy unless they say so. PET-MAD ran with D3 dispersion. The slab is Mo72N36, with its lowest 72 atoms held, in a cell of 1.08 nm² by 27.5 Å, with a dipole correction. Its k-mesh is 2×2 shifted for structures and 3×3 shifted for energies, which are extrapolated from a Gaussian smearing of 0.2 eV. Each energy had a search for lower electronic states. rev-vdW-DF2's also tested for a magnet, and the other methods have spin only where it found one. Each layer is the lowest that was found with every copy whole and touching the slab, and with no atom of the slab over about 1.8 Å from its site. It has to repeat with the cell, so an order that doesn't fit is missed. Copies may not come within bonding distance, of about 1.25 single bonds, except by metal, Si or B atoms, or as bare P. Nothing here tests a layer against breaking up, or against a compound of the film. The cell holds only a few copies, and some counts can't pack evenly in it. So where the binding jumps, and by how much, depends on the cell as well as on the ligand. ", "known_errors": ["Against 9 binding energies of H, O and small molecules on Ru, Rh and Ir, derived from measurements, the mean absolute error was 0.33 eV (29% of the mean size) in rev-vdW-DF2, 0.49 (43%) in r²SCAN+rVV10, 0.33 (29%) in optB88-vdW and 0.29 (25%) in RPBE. In rev-vdW-DF2, all of them were too strong. RPBE's error is mostly that of NH₃ and two alkanes, which it binds too weakly or not at all. In rev-vdW-DF2, 7 differences between them of over 0.2 eV (0.61 on average) were 25% off, and 100% had the right sign. So rev-vdW-DF2 missed our pass mark (0.2 eV and 25%, with differences under 50% off and 85% right in sign). Trends between faces are barely tested. No measured case had a halogen, a precursor or a large ligand, or was on Mo or a compound.", "Against the 7 densest layers seen in vacuum on Ru and Rh, the mean absolute error was 0.10 of a layer (17% of the mean size) in rev-vdW-DF2, 0.14 (23%) in r²SCAN+rVV10, 0.10 (17%) in optB88-vdW and 0.08 (14%) in RPBE. Ours end where one more molecule binds by under 30 kT, partly at assumed temperatures, and Cl's and Br's were 56% and 31% too dense in rev-vdW-DF2, though slow sticking may limit the measured ones. Against 2 measured falls of binding with coverage on Ru, the mean absolute error was 0.18 eV (41% of the mean size) in rev-vdW-DF2, 0.15 (34%) in r²SCAN+rVV10, 0.18 (40%) in optB88-vdW and 0.07 (16%) in RPBE. So rev-vdW-DF2 met our pass mark (20% in the layers, and 0.2 eV and 50% in the falls). No measured case was of a large ligand, or on Mo or a compound.", "For 42 random fragments and faces, a search twice as long from another seed differed by 0.010 eV a copy on average over 216 counts (4% of their mean change with coverage), and 0.24 at worst, where no atom of the slab had moved by over 0.8 Å. Where one had, it was 0.037 eV a copy on average over 69 counts (11% of their mean change with coverage), and 0.23 at worst.", "In 54 random cases with no spin in the narrower cells, VASP's r²SCAN+rVV10 gave the changes in a copy's mean energy with coverage within 0.011 eV of this program's on average (2.4% of their mean size), and 0.05 eV at worst."], "search": "At each count the learned potential PET-MAD began 64 to 96 relaxations, of ordered and random arrangements and of changes to the lowest. Another learned potential also ranked the lowest, with short anneals. DFT relaxed up to 4 of each count, and a lower one may exist.", "reaction": "5 CH4(g) → (Cp)* + 7.5 H2(g)", "how_to_read": "A further copy's energy is the mean for those added since the row before. Structures have z from the clean slab's highest atom, and leave out H. Distances between copies leave out H.", "clean_face_in_rev-vdW-DF2": {"sides_Å": [[12.0, 0.0], [-3.0, 9.0]], "repeats_of_its_smallest_cell": 6, "work_function_eV": 4.15, "highest_atoms_Å": "Mo 4.51 4.50 -2.17; Mo 7.51 1.50 -2.17; Mo -1.49 4.50 -2.17; Mo 1.51 1.50 -2.17; Mo 1.51 7.50 -2.16; Mo 7.51 7.50 -2.17; N 6.01 6.00 -2.27; N 9.01 3.00 -2.27; N 0.01 6.00 -2.27; N 3.01 3.00 -2.27; N 6.01 0.00 -2.26; N 0.01 0.00 -2.27; Mo 7.51 4.50 -2.06; Mo 10.51 1.50 -2.06; Mo 1.51 4.50 -2.06; Mo 4.51 1.50 -2.06; Mo 4.51 7.50 -2.06; Mo -1.49 7.50 -2.06; Mo 6.01 3.00 -0.35; Mo 9.01 0.00 -0.34; Mo 0.01 3.00 -0.35; Mo 3.01 0.00 -0.35; Mo 3.01 6.00 -0.34; Mo 9.01 6.00 -0.34; N 4.51 4.50 0.00; N 7.51 1.50 0.00; N -1.49 4.50 0.00; N 1.51 1.50 0.00; N 1.51 7.50 0.00; N 7.51 7.50 0.00; Mo 6.01 6.00 -0.27; Mo 9.01 3.00 -0.27; Mo 0.01 6.00 -0.27; Mo 3.01 3.00 -0.27; Mo 6.01 0.00 -0.27; Mo 0.01 0.00 -0.27"}, "layers": [{"copies": 1, "per_nm²": 0.9, "each_further_copy_eV": {"rev-vdW-DF2": 3.85, "r²SCAN+rVV10": 4.44, "optB88-vdW": 3.91, "RPBE": 5.86, "range": "2.01 eV, 45% of their mean size (0.59 eV without RPBE)", "signs": "agree"}, "in_rev-vdW-DF2": {"copies_by_their_bonds": {"C to 1 Mo (×2); C to 2 Mo (×2); H to 1 Mo (×2)": 1}, "bonds_to_the_slab_Å": {"C–Mo": "2.31 to 2.46", "H–Mo": "2.13 to 2.15"}, "mean_bader_charge_e": -0.77, "work_function_eV": 3.79, "largest_move_of_a_slab_atom_Å": 0.14, "structure_Å": "C 5.68 8.63 2.09; C 4.52 9.33 2.50; C 3.34 8.62 2.15; C 3.76 7.38 1.51; C 5.24 7.36 1.50"}}, {"copies": 2, "per_nm²": 1.9, "each_further_copy_eV": {"rev-vdW-DF2": 3.85, "r²SCAN+rVV10": 4.38, "optB88-vdW": 3.9, "RPBE": 5.94, "range": "2.09 eV, 46% of their mean size (0.53 eV without RPBE)", "signs": "agree"}, "mean_of_all_copies_eV": {"rev-vdW-DF2": 3.85, "r²SCAN+rVV10": 4.41, "optB88-vdW": 3.9, "RPBE": 5.9}, "in_rev-vdW-DF2": {"copies_by_their_bonds": {"C to 1 Mo (×2); C to 2 Mo (×2); H to 1 Mo (×2)": 2}, "bonds_to_the_slab_Å": {"C–Mo": "2.30 to 2.47", "H–Mo": "2.12 to 2.14"}, "to_the_nearest_other_copy_Å": "4.22", "mean_bader_charge_e": -0.81, "work_function_eV": 3.5, "largest_move_of_a_slab_atom_Å": 0.23, "structure_Å": "C 11.67 2.59 2.10; C 10.51 3.29 2.51; C 9.33 2.60 2.14; C 9.75 1.35 1.49; C 11.23 1.33 1.49; C 3.35 0.40 2.09; C 4.51 -0.30 2.50; C 5.69 0.40 2.14; C 5.27 1.64 1.48; C 3.79 1.67 1.49"}}, {"copies": 3, "per_nm²": 2.8, "each_further_copy_eV": {"rev-vdW-DF2": 4.58, "r²SCAN+rVV10": 5.15, "optB88-vdW": 4.5, "RPBE": 6.51, "range": "2.01 eV, 39% of their mean size (0.65 eV without RPBE)", "signs": "agree"}, "mean_of_all_copies_eV": {"rev-vdW-DF2": 4.09, "r²SCAN+rVV10": 4.66, "optB88-vdW": 4.1, "RPBE": 6.1}, "in_rev-vdW-DF2": {"copies_by_their_bonds": {"C to 1 Mo (×2); C to 2 Mo (×2); H to 1 Mo (×2)": 2, "C to 1 Mo (×3)": 1}, "bonds_to_the_slab_Å": {"C–Mo": "2.27 to 2.52", "H–Mo": "2.08 to 2.16"}, "to_the_nearest_other_copy_Å": "3.43 to 4.14", "mean_bader_charge_e": -0.72, "work_function_eV": 3.63, "largest_move_of_a_slab_atom_Å": 0.24, "structure_Å": "C -2.45 6.07 2.08; C -2.14 4.85 2.78; C -0.77 4.72 2.89; C -0.13 5.86 2.30; C -1.17 6.73 1.86; C 9.32 0.43 2.12; C 10.47 -0.23 2.61; C 11.65 0.41 2.17; C 11.25 1.61 1.43; C 9.77 1.64 1.43; C 5.67 2.62 2.09; C 4.51 3.32 2.50; C 3.33 2.64 2.14; C 3.74 1.39 1.49; C 5.22 1.35 1.50"}}, {"copies": 4, "per_nm²": 3.7, "each_further_copy_eV": {"rev-vdW-DF2": 4.9, "r²SCAN+rVV10": 5.48, "optB88-vdW": 4.83, "RPBE": 7.16, "range": "2.33 eV, 42% of their mean size (0.65 eV without RPBE)", "signs": "agree"}, "mean_of_all_copies_eV": {"rev-vdW-DF2": 4.3, "r²SCAN+rVV10": 4.86, "optB88-vdW": 4.28, "RPBE": 6.37}, "in_rev-vdW-DF2": {"copies_by_their_bonds": {"C to 1 Mo (×2); C to 2 Mo (×2); H to 1 Mo (×2)": 2, "C to 1 Mo (×3)": 2}, "bonds_to_the_slab_Å": {"C–Mo": "2.25 to 2.66", "H–Mo": "2.09 to 2.10"}, "to_the_nearest_other_copy_Å": "3.30 to 3.31", "mean_bader_charge_e": -0.66, "work_function_eV": 3.78, "largest_move_of_a_slab_atom_Å": 0.19, "structure_Å": "C 11.73 2.47 2.10; C 10.61 3.18 2.59; C 9.41 2.59 2.16; C 9.76 1.36 1.44; C 11.23 1.27 1.42; C 5.72 2.47 2.10; C 4.61 3.18 2.59; C 3.40 2.59 2.16; C 3.76 1.36 1.43; C 5.23 1.27 1.42; C 0.31 6.40 2.42; C 1.10 7.45 2.97; C 2.44 7.16 2.78; C 2.56 5.93 2.06; C 1.21 5.42 1.90; C 8.57 5.93 2.06; C 7.23 5.41 1.89; C 6.31 6.37 2.40; C 7.08 7.44 2.96; C 8.43 7.16 2.79"}}, {"copies": 5, "per_nm²": 4.6, "each_further_copy_eV": {"rev-vdW-DF2": 7.11, "r²SCAN+rVV10": 7.8, "optB88-vdW": 6.9, "RPBE": 8.95, "range": "2.05 eV, 27% of their mean size (0.90 eV without RPBE)", "signs": "agree"}, "mean_of_all_copies_eV": {"rev-vdW-DF2": 4.86, "r²SCAN+rVV10": 5.45, "optB88-vdW": 4.81, "RPBE": 6.89}, "in_rev-vdW-DF2": {"copies_by_their_bonds": {"C to 1 Mo (×2)": 2, "C to 1 Mo (×2); C to 2 Mo": 2, "C to 1 Mo (×2); C to 2 Mo (×2); H to 1 Mo": 1}, "bonds_to_the_slab_Å": {"C–Mo": "2.23 to 2.67", "H–Mo": "2.12"}, "to_the_nearest_other_copy_Å": "3.01 to 3.09", "mean_bader_charge_e": -0.55, "work_function_eV": 4.05, "largest_move_of_a_slab_atom_Å": 0.19, "structure_Å": "C 5.50 4.68 4.00; C 5.71 3.44 3.35; C 6.35 3.67 2.12; C 6.54 5.11 1.99; C 6.02 5.69 3.19; C 2.52 6.21 3.17; C 2.24 7.40 3.85; C 2.86 8.46 3.17; C 3.53 7.95 2.03; C 3.31 6.51 2.03; C -1.49 6.94 1.60; C -0.40 6.16 2.12; C -0.96 5.26 3.08; C -2.33 5.46 3.15; C -2.70 6.46 2.20; C 8.80 1.36 2.46; C 9.57 0.26 2.05; C 10.81 0.78 1.46; C 10.69 2.25 1.45; C 9.41 2.58 2.08; C 3.06 0.48 2.08; C 1.89 0.88 2.83; C 1.82 2.26 2.85; C 2.95 2.81 2.15; C 3.75 1.70 1.74"}}, {"copies": 6, "per_nm²": 5.6, "each_further_copy_eV": {"rev-vdW-DF2": 8.19, "r²SCAN+rVV10": 8.93, "optB88-vdW": 8.01, "RPBE": 10.39, "range": "2.38 eV, 27% of their mean size (0.92 eV without RPBE)", "signs": "agree"}, "mean_of_all_copies_eV": {"rev-vdW-DF2": 5.41, "r²SCAN+rVV10": 6.03, "optB88-vdW": 5.34, "RPBE": 7.47}, "in_rev-vdW-DF2": {"copies_by_their_bonds": {"C to 1 Mo (×2)": 3, "C to 1 Mo (×2); C to 2 Mo": 2, "C to 1 Mo (×2); H to 1 Mo": 1}, "bonds_to_the_slab_Å": {"C–Mo": "2.29 to 2.69", "H–Mo": "2.17"}, "to_the_nearest_other_copy_Å": "2.79 to 2.95", "mean_bader_charge_e": -0.48, "work_function_eV": 4.05, "largest_move_of_a_slab_atom_Å": 0.2, "structure_Å": "C -0.32 9.20 3.27; C -1.52 9.46 3.97; C -2.58 9.01 3.20; C -2.09 8.44 1.98; C -0.62 8.57 2.05; C 2.26 7.48 3.81; C 2.51 6.26 3.18; C 3.27 6.48 2.00; C 3.49 7.93 1.92; C 2.85 8.50 3.06; C -0.47 5.61 3.21; C -0.52 4.42 3.95; C 0.09 3.40 3.21; C 0.53 3.93 1.96; C 0.17 5.34 1.98; C 8.61 2.19 3.12; C 8.64 0.81 3.10; C 9.50 0.36 2.04; C 10.11 1.56 1.48; C 9.46 2.70 2.09; C 5.40 3.43 3.10; C 4.03 3.49 3.16; C 3.45 2.67 2.15; C 4.56 1.99 1.49; C 5.79 2.57 2.01; C 8.35 6.03 3.41; C 7.25 6.64 4.05; C 6.14 6.53 3.22; C 6.53 5.85 2.01; C 7.95 5.55 2.16"}}], "denser_layers": "The search stopped once further copies bound over 3.5 eV more weakly than a lone one on PET-MAD. Beyond 5 in the cell further copies bind over 3.5 eV more weakly than a lone one in rev-vdW-DF2, so those rows are forced packings. A real layer may saturate well before that.", "whether_the_methods_agree_on_further_copies": {"margin_eV": 0.05, "on_each_member's_sign": {"agree": 6, "disagree": 0}, "on_each_pair's_order": {"agree": 14, "disagree": 1}}, "doubts": ["Some of these results are doubtful; see the notes after them."], "notes_on_the_results": {"doubts": ["The layer of 6 had the program's warning on its electronic state: density in vacuum."]}, "run_times": ["a search for a fragment's layers with the learned potential PET-MAD (168 atoms): 3,485 s on 16 vCPUs (Intel Xeon).", "anneals by molecular dynamics, and relaxations with a learned potential, and not DFT, 6 runs (118 to 168 atoms): 101 to 185 s each on one shared H100.", "relaxations with a learned potential, and not DFT, 6 runs (118 to 168 atoms): 1 to 4 s each on one shared H100.", "rev-vdW-DF2 relaxation of a slab in our DFT code, 26 runs (108 to 168 atoms): 56 to 806 s each on 16 vCPUs (AMD EPYC, Intel Xeon).", "rev-vdW-DF2 single point on a slab in our DFT code, with a search for lower electronic states, 8 runs (108 to 168 atoms): 31 to 1,487 s each on 16 vCPUs (AMD EPYC, Intel Xeon).", "r²SCAN+rVV10 single point on a slab in our DFT code, with a search for lower electronic states, 7 runs (108 to 168 atoms): 220 to 467 s each on 16 vCPUs (AMD EPYC, Intel Xeon).", "optB88-vdW single point on a slab in our DFT code, with a search for lower electronic states, 7 runs (108 to 168 atoms): 79 to 378 s each on 16 vCPUs (AMD EPYC, Intel Xeon).", "RPBE single point on a slab in our DFT code, with a search for lower electronic states, 7 runs (108 to 168 atoms): 122 to 270 s each on 16 vCPUs (AMD EPYC, Intel Xeon)."]}